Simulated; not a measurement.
{"material": "amorphous SiO₂/largely crystalline HfO₂ with an oxide layer of 75% Pa and 25% V", "family": "dipole layers between amorphous silica and largely crystalline hafnia", "design": {"dopant": "V", "codopant": "Pa", "share": 75}, "added_cations_1e14_per_cm2": {"Pa": 5.44, "V": 1.81}, "method": "Learned potentials made this structure. NEP89 quenched the two films, and PET-MAD relaxed them, and then, with every mass set to 25 u, melted the middle of the stack at 5000 K, held it at 3200 K for 4.5 ps, cooled it to 1400 K in 9 ps and then to 100 K, and relaxed it. r²SCAN at 500 eV (PAW, Γ point, dipole correction) then relaxed it for up to 12 steps, towards 0.12 eV/Å. Atoms tagged 0 stayed where the potentials put them, and those tagged 2 moved as one body. The undoped stacks' and crystalline oxides' values were calculated beforehand in the DFT code, with the same PAW files. A threshold shift is the vacuum step of a blank, which is the same stack with a layer of HfO₂, less this stack's.", "check_against_measurements": "This method missed its check: for six elements, differences between mean shifts were 0.32 V off, where 0.25 was allowed and predicting no change gives 0.44. That supports a large change's direction, and not its size. The other quantities are unchecked. No measured shift was compared for Pa. No measured shift was compared for V.", "limits": "There is no silicon channel, gate metal or fixed charge, and the layer was put at the interface by hand. The potentials have no explicit long-range electrostatics. PET-MAD's energies favour large dipoles more than r²SCAN's do, so it probably exaggerates differences between layers. The slab's free faces can set its gap. The melt's height is fixed by an assumed volume for each oxide, which the added thickness mostly repeats.", "note": "This is one small glass. Its step scatters from glass to glass by 0.6 to 1.2 V, depending on the layer, so only the mean of many is a prediction. A state's shares are as the DFT code divides it among the atoms, and another division would give other shares.", "zero_of_the_shifts": "The blank only adds HfO₂ to HfO₂, which should shift nothing, yet its vacuum step lies 0.26 ± 0.05 V from that of the stack with no layer, for an unknown cause. So the zero of these shifts is unsure by about that much, and those from the blank were mostly more negative than the measured ones.", "threshold_shift_of_all_cells_V": {"mean": -0.267, "standard_error": 0.06, "cells": 127, "mean_from_the_stack_with_no_layer": -0.001}, "r2SCAN": {"vacuum_step_hafnia_less_silica_eV": -1.131, "slab_gap_eV": 2.166, "highest_filled_state_shares": {"O": 0.94, "Si": 0.0, "Hf": 0.05, "Pa": 0.01, "V": 0.0}, "lowest_empty_state_shares": {"O": 0.24, "Si": 0.0, "Hf": 0.01, "Pa": 0.14, "V": 0.61}, "threshold_shift_V": -0.331, "largest_force_left_eV_per_angstrom": 0.119, "dopants": {"Pa": {"effective_coordination_number": 4.93, "oxygen_bond_angstrom": 2.157, "share_of_its_oxygens_on_Si": 0.21, "share_of_its_oxygens_on_Hf": 0.64}, "V": {"effective_coordination_number": 3.96, "oxygen_bond_angstrom": 1.742, "share_of_its_oxygens_on_Si": 0.0, "share_of_its_oxygens_on_Hf": 0.62}}, "Si_O_Si_bridges": 45, "oxygens_on_one_Si": 6, "O_O_bonds": 0}, "structure_from_the_learned_potentials": {"cell_angstrom": [10.5, 10.5, 30.0], "elements": "O Si O O O O O O O O O O O Si Si Si O O Si Si O O O O Si Si O Si Si O Si O Si O O O O Si O Si Si O O O Si O O O O O Si O O O O O O O Si O Si O Si O O Si Si Si Si O O O Hf O O Hf Hf O O O O O O O O O O O O Hf O O O Hf O Hf O O O O O O Hf O Hf O O Hf Hf Hf O O Hf O O O Hf Hf O O O O Hf O Hf Hf O Hf O Hf O Hf O O Hf Hf O O O Hf O O O Hf Pa O Pa Pa V O O Pa O O Pa O O O O O O O O Pa O O O O O O V O", "tags": "0110011100010000110011011111000110010011100000101001011000011110001100111112112222211121222111121121222111221121222211221121212211222112221112121111111111111111111111111111", "positions_angstrom": [[9.02, 7.674, 6.165], [8.742, 7.869, 12.16], [3.418, 7.321, 10.698], [6.569, 7.898, 8.775], [5.704, 0.952, 7.817], [1.78, 8.537, 12.822], [7.524, 6.931, 12.798], [2.406, 1.601, 10.015], [7.184, 9.766, 6.227], [5.627, 4.313, 5.599], [6.888, 3.154, 7.484], [9.289, 1.471, 11.07], [9.786, 10.264, 6.125], [10.114, 6.482, 6.503], [3.222, 9.884, 6.445], [6.782, 3.162, 5.856], [10.039, 7.117, 12.803], [0.895, 2.962, 11.689], [4.653, 4.762, 6.865], [9.652, 3.538, 6.14], [5.983, 6.384, 10.628], [0.846, 7.323, 10.648], [3.261, 10.345, 7.997], [5.453, 2.695, 9.894], [6.021, 7.136, 12.101], [2.142, 7.851, 9.836], [2.0, 9.467, 9.878], [1.059, 7.218, 12.256], [9.175, 4.836, 8.762], [6.327, 1.685, 5.365], [5.993, 0.391, 6.293], [7.471, 10.162, 10.285], [2.284, 9.949, 13.388], [0.166, 2.249, 5.998], [3.303, 5.57, 6.44], [8.895, 3.492, 12.662], [5.41, 5.811, 7.831], [2.508, 6.942, 6.857], [1.716, 0.644, 12.46], [4.724, 3.352, 11.224], [7.783, 8.778, 9.472], [2.224, 7.022, 8.45], [3.272, 8.268, 6.365], [9.987, 6.098, 8.095], [8.67, 9.215, 6.656], [1.891, 0.118, 5.824], [8.53, 7.79, 10.544], [4.352, 3.371, 7.701], [7.224, 1.028, 12.634], [10.084, 5.055, 5.693], [0.534, 0.724, 6.527], [9.638, 4.133, 10.171], [1.067, 7.062, 6.146], [1.704, 10.021, 14.896], [5.918, 3.659, 12.245], [8.748, 9.251, 8.277], [8.274, 3.358, 5.284], [9.363, 3.619, 7.723], [5.638, 2.512, 8.29], [3.639, 2.411, 12.011], [8.24, 0.317, 11.573], [4.729, 6.42, 12.786], [9.782, 3.033, 11.384], [4.597, 10.316, 5.725], [0.81, 0.624, 8.157], [6.348, 6.304, 9.031], [2.14, 1.932, 11.598], [3.532, 6.058, 11.739], [2.168, 0.381, 9.047], [7.698, 5.417, 9.026], [5.926, 8.749, 12.281], [3.847, 4.693, 10.91], [5.246, 4.332, 17.328], [3.399, 4.61, 16.396], [6.92, 0.889, 20.868], [1.976, 0.742, 24.284], [1.994, 10.154, 20.56], [6.917, 3.003, 16.632], [3.725, 7.14, 24.715], [3.725, 9.947, 24.656], [7.224, 9.949, 24.664], [7.227, 1.891, 24.714], [3.726, 4.698, 24.661], [7.287, 8.846, 20.974], [7.237, 3.656, 21.166], [9.039, 9.255, 19.013], [8.966, 4.744, 22.708], [0.221, 3.969, 21.016], [8.975, 7.466, 22.9], [8.975, 0.744, 24.286], [5.474, 9.992, 22.702], [5.308, 0.48, 18.828], [6.693, 5.814, 17.255], [5.405, 9.894, 20.564], [6.994, 5.971, 20.211], [1.976, 5.992, 24.288], [0.212, 0.854, 20.516], [5.668, 1.693, 14.679], [8.965, 9.993, 22.702], [8.892, 4.277, 15.521], [7.224, 4.7, 24.669], [5.475, 4.744, 22.707], [5.477, 0.743, 24.287], [6.974, 8.728, 17.473], [5.418, 4.795, 20.576], [3.644, 8.737, 21.043], [3.726, 1.888, 24.714], [0.227, 3.329, 23.188], [8.867, 9.624, 16.883], [2.071, 4.708, 20.54], [1.973, 4.74, 22.705], [5.453, 8.2, 19.34], [3.728, 8.578, 23.185], [1.977, 2.214, 22.896], [5.476, 7.465, 22.902], [1.973, 9.989, 22.701], [7.546, 7.639, 19.262], [8.816, 4.802, 20.593], [0.224, 9.948, 24.653], [0.227, 7.14, 24.714], [3.71, 3.429, 21.017], [0.442, 8.745, 20.946], [0.226, 8.577, 23.184], [10.148, 0.834, 16.666], [7.226, 3.334, 23.191], [0.218, 7.803, 19.09], [7.227, 7.142, 24.716], [3.727, 3.329, 23.188], [7.424, 0.12, 15.652], [3.59, 7.314, 19.393], [0.228, 1.889, 24.713], [8.974, 5.994, 24.291], [5.478, 2.216, 22.902], [2.14, 8.83, 18.969], [6.117, 1.145, 17.039], [5.477, 5.993, 24.292], [8.976, 2.217, 22.9], [0.225, 4.698, 24.659], [6.493, 4.999, 14.719], [3.983, 2.057, 19.342], [4.554, 5.575, 18.765], [1.976, 7.463, 22.898], [1.622, 6.29, 19.345], [7.225, 8.583, 23.188], [9.131, 2.839, 17.081], [2.051, 2.052, 16.203], [5.913, 10.199, 13.956], [7.988, 6.446, 15.8], [2.204, 3.56, 17.025], [0.346, 8.898, 17.195], [9.013, 7.098, 17.675], [7.133, 3.269, 13.913], [4.437, 2.337, 17.264], [8.954, 3.788, 18.832], [8.764, 0.438, 20.516], [2.087, 5.978, 12.52], [5.591, 3.373, 19.14], [9.356, 6.691, 20.13], [4.748, 10.101, 16.301], [3.884, 10.106, 13.471], [3.678, 6.011, 20.988], [3.765, 0.729, 20.862], [3.932, 7.677, 17.234], [1.76, 10.492, 16.902], [8.817, 9.498, 12.428], [7.995, 1.041, 18.099], [2.256, 0.869, 18.764], [5.837, 7.976, 15.225], [8.754, 8.263, 15.3], [0.655, 4.162, 16.966], [5.305, 8.507, 16.74], [2.467, 3.515, 18.814]]}, "structure_after_r2SCAN": {"cell_angstrom": [10.5, 10.5, 30.0], "elements": "O Si O O O O O O O O O O O Si Si Si O O Si Si O O O O Si Si O Si Si O Si O Si O O O O Si O Si Si O O O Si O O O O O Si O O O O O O O Si O Si O Si O O Si Si Si Si O O O Hf O O Hf Hf O O O O O O O O O O O O Hf O O O Hf O Hf O O O O O O Hf O Hf O O Hf Hf Hf O O Hf O O O Hf Hf O O O O Hf O Hf Hf O Hf O Hf O Hf O O Hf Hf O O O Hf O O O Hf Pa O Pa Pa V O O Pa O O Pa O O O O O O O O Pa O O O O O O V O", "tags": "0110011100010000110011011111000110010011100000101001011000011110001100111112112222211121222111121121222111221121222211221121212211222112221112121111111111111111111111111111", "positions_angstrom": [[9.02, 7.674, 6.165], [8.71, 7.884, 12.151], [3.399, 7.338, 10.69], [6.569, 7.898, 8.775], [5.704, 0.952, 7.817], [1.772, 8.518, 12.671], [7.497, 6.91, 12.798], [2.402, 1.63, 9.98], [7.184, 9.766, 6.227], [5.627, 4.313, 5.599], [6.888, 3.154, 7.484], [9.267, 1.451, 11.024], [9.786, 10.264, 6.125], [10.114, 6.482, 6.503], [3.222, 9.884, 6.445], [6.782, 3.162, 5.856], [10.009, 7.12, 12.767], [0.845, 2.956, 11.688], [4.653, 4.762, 6.865], [9.652, 3.538, 6.14], [5.972, 6.353, 10.619], [0.811, 7.289, 10.585], [3.261, 10.345, 7.997], [5.451, 2.706, 9.898], [5.993, 7.119, 12.065], [2.123, 7.858, 9.821], [1.985, 9.472, 9.877], [1.018, 7.189, 12.188], [9.175, 4.836, 8.762], [6.327, 1.685, 5.365], [5.993, 0.391, 6.293], [7.437, 10.17, 10.234], [2.302, 9.915, 13.232], [0.166, 2.249, 5.998], [3.303, 5.57, 6.44], [8.801, 3.413, 12.642], [5.41, 5.811, 7.831], [2.508, 6.942, 6.857], [1.716, 0.637, 12.367], [4.698, 3.386, 11.201], [7.772, 8.779, 9.458], [2.224, 7.022, 8.45], [3.272, 8.268, 6.365], [9.987, 6.098, 8.095], [8.67, 9.215, 6.656], [1.891, 0.118, 5.824], [8.5, 7.791, 10.541], [4.352, 3.371, 7.701], [7.133, 1.002, 12.544], [10.084, 5.055, 5.693], [0.534, 0.724, 6.527], [9.607, 4.128, 10.177], [1.067, 7.062, 6.146], [1.717, 9.944, 14.732], [5.873, 3.723, 12.247], [8.748, 9.251, 8.277], [8.274, 3.358, 5.284], [9.363, 3.619, 7.723], [5.638, 2.512, 8.29], [3.595, 2.468, 11.986], [8.198, 0.322, 11.516], [4.693, 6.431, 12.762], [9.731, 3.014, 11.373], [4.597, 10.316, 5.725], [0.81, 0.624, 8.157], [6.348, 6.304, 9.031], [2.113, 1.965, 11.555], [3.497, 6.065, 11.712], [2.168, 0.381, 9.047], [7.698, 5.417, 9.026], [5.949, 8.732, 12.188], [3.827, 4.721, 10.857], [5.302, 4.451, 16.94], [3.393, 4.606, 16.059], [6.936, 0.843, 20.609], [1.96, 0.701, 23.968], [1.976, 10.18, 20.279], [7.003, 3.017, 16.438], [3.709, 7.1, 24.4], [3.708, 9.906, 24.34], [7.207, 9.908, 24.348], [7.21, 1.85, 24.399], [3.709, 4.657, 24.346], [7.206, 8.794, 20.605], [7.231, 3.64, 20.843], [9.04, 9.215, 18.733], [8.949, 4.704, 22.392], [0.207, 3.976, 20.704], [8.958, 7.425, 22.584], [8.958, 0.703, 23.97], [5.458, 9.952, 22.387], [5.321, 0.548, 18.57], [6.65, 6.16, 17.191], [5.399, 9.9, 20.25], [6.958, 6.0, 19.982], [1.959, 5.951, 23.973], [0.223, 0.858, 20.246], [5.625, 1.701, 14.55], [8.948, 9.952, 22.386], [8.74, 4.422, 15.272], [7.207, 4.659, 24.354], [5.458, 4.703, 22.391], [5.46, 0.702, 23.972], [7.067, 8.84, 17.204], [5.416, 4.79, 20.263], [3.679, 8.703, 20.716], [3.709, 1.848, 24.398], [0.21, 3.288, 22.872], [8.888, 9.751, 16.642], [2.052, 4.698, 20.222], [1.957, 4.699, 22.39], [5.369, 8.285, 18.78], [3.711, 8.537, 22.869], [1.96, 2.173, 22.581], [5.459, 7.424, 22.587], [1.956, 9.948, 22.385], [7.54, 7.563, 18.875], [8.793, 4.804, 20.307], [0.207, 9.907, 24.338], [0.21, 7.1, 24.398], [3.696, 3.421, 20.702], [0.424, 8.734, 20.642], [0.21, 8.536, 22.868], [10.231, 0.929, 16.431], [7.209, 3.293, 22.875], [0.205, 7.809, 18.782], [7.21, 7.101, 24.401], [3.71, 3.288, 22.872], [7.477, 0.283, 15.423], [3.538, 7.294, 19.09], [0.211, 1.848, 24.397], [8.958, 5.954, 23.976], [5.461, 2.175, 22.586], [2.122, 8.869, 18.674], [6.148, 1.219, 16.845], [5.46, 5.952, 23.976], [8.959, 2.176, 22.584], [0.208, 4.658, 24.343], [6.153, 4.898, 14.922], [3.997, 2.112, 19.065], [4.515, 5.588, 18.425], [1.959, 7.422, 22.583], [1.603, 6.294, 19.034], [7.209, 8.542, 22.872], [9.238, 2.874, 16.818], [2.196, 1.945, 15.89], [5.92, 10.161, 13.869], [7.936, 6.583, 15.592], [2.307, 3.469, 16.686], [0.321, 8.964, 16.947], [9.071, 7.047, 17.324], [7.026, 3.291, 13.927], [4.446, 2.431, 16.982], [8.992, 3.849, 18.522], [8.77, 0.342, 20.238], [2.048, 5.958, 12.479], [5.627, 3.412, 18.816], [9.326, 6.675, 19.772], [4.803, 10.103, 16.135], [3.904, 10.06, 13.336], [3.655, 5.999, 20.669], [3.758, 0.728, 20.565], [3.801, 7.735, 16.902], [1.843, 10.439, 16.695], [8.778, 9.516, 12.392], [8.084, 1.062, 17.87], [2.273, 0.904, 18.488], [5.892, 8.019, 15.099], [8.707, 8.377, 15.06], [0.684, 3.972, 16.593], [5.281, 8.499, 16.659], [2.458, 3.518, 18.491]]}, "run_times": ["melt and quench of 2 cells with the learned potential PET-MAD, 64 runs (172 atoms): 1,989 to 6,439 s each on 4 vCPUs (AMD EPYC, Intel Xeon).", "r²SCAN relaxation, 128 runs (172 atoms): 423 to 2,079 s each on 16 vCPUs (AMD EPYC, Intel Xeon).", "HSE06 single point, 4 runs (172 atoms): 623 to 1,666 s each on 16 vCPUs (AMD EPYC, Intel Xeon)."]}